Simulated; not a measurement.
{"material": "amorphous Ge₄₃Te₃₆S₂₁", "family": "selector and phase-change alloys", "design": {"base": "Ge", "second": "S", "second_percent": 21, "third": "Te", "third_percent": 36, "fourth": null, "fourth_percent": 0}, "nominal_atomic_percent": {"Ge": 43.0, "S": 21.0, "Te": 36.0}, "method": "One cell of this glass, which learned potentials quenched from the melt and DFT then relaxed. One cell's values scatter about the glass's. The melts were cooled under a load, which was chosen to bring six trial glasses near their measured densities. So fast a quench leaves more disorder than a real glass has, and the composition may really crystallise or unmix. VASP then calculated the cells in r²SCAN+rVV10 at one k-point, without spin. A cell counts as relaxed if no force is over 0.15 eV/Å. A learned potential proposes how the ions follow a strain or a field, and directions in which it slides are pinned. That can leave one cell's modulus a fifth too high. The moduli are Voigt's averages, an upper bound. Neighbours are counted within 0.4 Å of the sum of their covalent radii but not across four-membered rings, and their means are over the atoms. The mean bond length averages each kind of bond's median. The formation energy is from the elements' crystals and molecules, whose runs had their own cutoff and k-meshes, with no correction. The electrons' responses are plain r²SCAN's. The spectrum is of independent electrons on a finer mesh, with the empty bands raised by HSE06's shift. Tauc's line is fitted where α is 100,000 to 400,000 per cm. The index is at 1550 nm, from that spectrum alone. The index leaves out the defects' absorption, below the Tauc gap or under 0.25 eV in r²SCAN. A nearly gapless cell's index can be a fifth from the others'.", "check_against_measurements": {"summary": "Against measurements on chalcogenide films and glasses, this method's mean error, and its root-mean-square error in a change, were: density 3% low and 4% (32 cases, and 1 with no value); Young's modulus 14% low and 20% (32 cases); index 7% high and 11% (18 cases); dielectric constant κ 4% high and 24% (8 cases, and 2 with no value); Tauc gap 22% low and 29% (27 cases). Over amorphous materials of all sorts, they were 1% high and 2% for 50 bond lengths, and 1% high and 13% for 53 coordination numbers. Between like materials the Tauc gap did no better than predicting no change. There were too few cases to judge dielectric constant κ. No formation energy or thermal conductivity was compared.", "properties": {"density": {"bar": "met", "least_change_taken_as_resolved": "10%"}, "Young's modulus": {"bar": "missed, with an error in a change of 20%, against a bar of 13% and 44% for predicting no change", "least_change_taken_as_resolved": "22%"}, "refractive index": {"bar": "missed, with an error in a change of 11%, against a bar of 3.5% and 22% for predicting no change", "least_change_taken_as_resolved": "13%"}, "mean bond length": {"bar": "missed, with an error in a change of 2.7% among films, against a bar of 2% and 22% for predicting no change", "least_change_taken_as_resolved": "4%"}, "mean coordination number": {"bar": "missed, with an error in a change of 13% (15% among films), against a bar of 10% and 69% for predicting no change", "least_change_taken_as_resolved": "17%"}}, "failed": {"Tauc gap, between like materials": "an error in a change of 29%, against a bar of 9% and 24% for predicting no change"}}, "atoms_in_the_cell": {"Ge": 43, "S": 21, "Te": 36}, "density_g_per_cm3": 4.774, "youngs_modulus_gpa": 28.437, "mean_coordination": 2.76, "mean_bond_length_angstrom": 2.527, "formation_energy_ev_per_atom": -0.063, "static_dielectric_constant": 21.097, "refractive_index": 3.626, "tauc_gap_ev": 0.782, "bulk_modulus_gpa": 19.974, "shear_modulus_gpa": 11.26, "electronic_dielectric_constant": 11.306, "hse06_gap_between_levels_at_gamma_ev": 1.038, "failures": [], "structure_from_the_learned_potential": {"cubic_cell_side_angstrom": 14.246, "positions_angstrom": {"Ge": [[4.852, 2.07, 0.026], [5.056, 8.871, 0.576], [5.832, 9.381, 7.112], [7.754, 6.448, 8.289], [1.073, 3.92, 13.749], [10.05, 13.469, 11.574], [10.47, 9.776, 7.854], [12.514, 1.401, 5.642], [10.394, 5.565, 11.148], [8.852, 7.611, 0.731], [11.184, 8.745, 3.941], [8.199, 8.042, 12.537], [14.022, 7.519, 9.608], [6.887, 12.582, 4.771], [12.36, 1.237, 13.415], [0.817, 3.888, 5.313], [2.625, 4.658, 9.553], [1.99, 0.635, 4.501], [10.378, 6.946, 5.482], [4.62, 11.618, 7.185], [1.178, 12.017, 7.551], [13.374, 5.456, 6.177], [3.556, 8.293, 10.171], [7.108, 8.576, 3.947], [3.022, 10.559, 4.146], [10.007, 12.267, 4.074], [13.197, 13.171, 10.397], [3.203, 3.113, 3.284], [8.138, 11.767, 12.198], [5.163, 1.498, 5.428], [6.787, 2.327, 7.224], [2.054, 0.283, 12.521], [4.06, 5.015, 6.052], [1.788, 6.695, 13.19], [8.047, 0.75, 13.781], [11.698, 5.59, 0.147], [11.745, 7.679, 11.095], [8.389, 12.824, 8.284], [12.814, 4.267, 8.299], [11.026, 0.561, 1.309], [5.814, 13.829, 10.51], [8.905, 1.364, 4.674], [3.601, 12.654, 1.037]], "S": [[6.111, 8.132, 8.913], [6.391, 13.213, 7.038], [6.869, 0.678, 3.934], [6.575, 13.57, 12.822], [8.714, 2.971, 6.203], [2.155, 10.315, 6.486], [9.635, 1.347, 12.358], [10.906, 7.528, 7.578], [9.806, 5.705, 1.409], [7.08, 11.752, 10.064], [2.133, 5.09, 3.959], [11.526, 5.078, 4.988], [5.262, 3.613, 4.324], [4.339, 12.309, 5.026], [7.022, 2.631, 0.167], [11.276, 4.211, 12.706], [9.031, 13.659, 1.004], [0.056, 2.143, 4.062], [9.793, 13.883, 5.785], [4.519, 0.432, 1.512], [13.394, 2.181, 7.713]], "Te": [[10.329, 2.539, 2.867], [5.916, 9.359, 12.409], [2.477, 2.873, 7.023], [2.428, 6.882, 8.068], [1.073, 8.731, 11.624], [12.171, 8.019, 13.681], [7.77, 1.21, 9.431], [11.756, 10.724, 5.542], [3.189, 13.064, 8.847], [9.617, 9.732, 2.09], [4.663, 8.135, 5.164], [7.789, 5.693, 11.521], [8.204, 10.12, 6.326], [12.357, 12.732, 12.86], [3.961, 6.075, 11.722], [13.492, 4.323, 1.489], [13.48, 8.033, 3.024], [6.438, 6.913, 1.646], [10.326, 4.091, 9.024], [13.732, 10.918, 9.201], [14.189, 4.873, 10.462], [3.602, 4.224, 0.866], [0.16, 7.799, 5.628], [0.749, 1.149, 0.349], [0.785, 0.762, 10.301], [14.137, 13.369, 5.747], [11.166, 0.071, 9.342], [4.009, 1.911, 11.833], [7.898, 6.297, 5.243], [2.954, 12.11, 12.825], [5.582, 11.086, 1.889], [5.793, 4.494, 8.315], [9.688, 9.343, 10.782], [2.591, 8.288, 0.99], [1.569, 12.62, 2.659], [12.231, 13.061, 2.755]]}}, "structure_relaxed_by_dft": {"cubic_cell_side_angstrom": 14.29, "positions_angstrom": {"Ge": [[4.841, 2.159, 14.277], [5.041, 8.864, 0.622], [5.808, 9.358, 7.235], [7.799, 6.409, 8.467], [1.051, 3.931, 13.731], [10.0, 13.585, 11.541], [10.53, 9.697, 7.853], [12.612, 1.407, 5.642], [10.484, 5.618, 11.153], [8.843, 7.63, 0.699], [11.216, 8.728, 3.84], [8.207, 8.096, 12.552], [14.143, 7.609, 9.539], [6.85, 12.533, 4.99], [12.226, 1.307, 13.452], [0.906, 3.906, 5.322], [2.644, 4.609, 9.667], [1.983, 0.581, 4.612], [10.445, 6.908, 5.382], [4.309, 11.429, 7.27], [1.152, 12.094, 7.71], [13.474, 5.472, 6.168], [3.574, 8.322, 10.064], [7.157, 8.561, 4.0], [3.317, 10.535, 3.803], [10.027, 12.271, 4.076], [13.2, 13.38, 10.414], [3.267, 3.096, 3.332], [8.17, 11.845, 12.292], [5.209, 1.465, 5.468], [6.871, 2.237, 7.273], [2.056, 0.399, 12.522], [4.191, 4.989, 6.066], [1.769, 6.722, 13.178], [8.006, 0.784, 13.849], [11.76, 5.674, 0.147], [11.834, 7.757, 11.073], [8.369, 12.742, 8.351], [12.884, 4.305, 8.309], [10.976, 0.518, 1.318], [5.817, 13.791, 10.526], [8.96, 1.27, 4.73], [3.55, 12.844, 1.0]], "S": [[6.045, 8.055, 9.028], [6.381, 13.195, 7.206], [6.921, 0.573, 4.021], [6.562, 13.649, 12.86], [8.802, 2.886, 6.262], [2.219, 10.317, 6.853], [9.637, 1.404, 12.457], [10.958, 7.47, 7.497], [9.887, 5.787, 1.442], [7.048, 11.714, 10.176], [2.221, 5.12, 3.967], [11.637, 5.035, 4.953], [5.379, 3.581, 4.346], [4.358, 12.253, 5.114], [7.014, 2.706, 0.16], [11.298, 4.276, 12.77], [8.963, 13.703, 1.025], [0.128, 2.148, 4.065], [9.895, 13.854, 5.831], [4.676, 0.464, 1.458], [13.495, 2.223, 7.719]], "Te": [[10.322, 2.5, 2.899], [5.925, 9.447, 12.538], [2.595, 2.885, 7.013], [2.438, 6.785, 8.08], [1.054, 8.793, 11.625], [12.25, 8.094, 13.707], [7.811, 1.163, 9.528], [11.757, 10.669, 5.507], [3.189, 13.256, 8.853], [9.588, 9.762, 2.027], [4.641, 8.217, 5.151], [7.848, 5.731, 11.456], [8.189, 10.104, 6.449], [12.335, 12.853, 12.844], [3.991, 6.17, 11.719], [13.527, 4.319, 1.462], [13.581, 8.059, 2.945], [6.463, 6.928, 1.702], [10.367, 4.141, 9.023], [13.7, 11.053, 9.324], [14.204, 4.958, 10.508], [3.533, 4.261, 0.866], [0.132, 7.848, 5.546], [0.704, 1.232, 0.297], [0.773, 0.91, 10.309], [14.16, 13.296, 5.757], [11.187, 0.307, 9.412], [4.037, 2.002, 11.825], [7.978, 6.209, 5.133], [2.962, 12.257, 12.813], [5.442, 11.139, 1.971], [5.863, 4.412, 8.383], [9.716, 9.393, 10.784], [2.563, 8.36, 0.976], [1.597, 12.764, 2.67], [12.253, 13.055, 2.705]]}}, "run_times": ["melt and quench on a learned NEP in LAMMPS, and an anneal on PET-MAD-S 1.6, 6 runs (100 atoms): 740 to 1,428 s each on 4 vCPUs (AMD EPYC, Intel Xeon).", "r²SCAN+rVV10 relaxation in VASP, 6 runs (100 atoms): 584 to 1,436 s each on 16 vCPUs (AMD EPYC, Intel Xeon).", "r²SCAN response to a field in VASP, with no result: 222 s on 16 vCPUs (AMD EPYC).", "r²SCAN+rVV10 elastic constants in VASP, 6 runs (100 atoms): 549 to 1,567 s each on 16 vCPUs (AMD EPYC, Intel Xeon).", "HSE06 levels in VASP, 4 runs (100 atoms): 179 to 328 s each on 16 vCPUs (AMD EPYC).", "r²SCAN optical spectrum in VASP, 4 runs (100 atoms): 441 to 985 s each on 16 vCPUs (AMD EPYC, Intel Xeon).", "r²SCAN response to a field in VASP, 3 runs (100 atoms): 3,383 to 5,548 s each on 16 vCPUs (AMD EPYC).", "r²SCAN+rVV10 force constants in VASP, 3 runs (100 atoms): 565 to 914 s each on 16 vCPUs (AMD EPYC, Intel Xeon)."]}